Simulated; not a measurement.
{"formula": "C7H9BrCuN", "space_group": "C2/c", "property": "band gap", "method": {"name": "HSE06, without phonons or spin–orbit coupling, but for the values that name the coupling", "program": "dft", "known_error": "In our tests on 80 compounds of Cu or Ag, HSE06 missed the measured gap by 0.35 eV on average, and was usually too narrow."}, "notes": ["Coordinates of k are in the reciprocal axes of the conventional cell.", "The remaining notes are on the crystal's structure and ground state.", "r²SCAN binds monovalent Cu in halides too weakly against divalent Cu and the metal, by 0.3 to 0.5 eV for each Cu atom in our tests against measurement. So it makes the real CuCl, CuBr and CuI unstable, and halides with less Cu too stable."], "values": {"band_gap_eV": 2.72, "gap_type": "direct", "valence_top_at": "Γ", "conduction_bottom_at": "Γ", "least_direct_gap_eV": 2.72, "band_gap_with_spin_orbit_eV": 2.71}, "structure": {"cell": {"a": 13.174, "b": 14.903, "c": 7.913, "beta": 100.19}, "sites": [["N", "8f", 0.0973, 0.1874, 0.0525], ["H", "8f", 0.1116, 0.407, 0.3422], ["H", "8f", 0.0768, 0.3143, 0.5635], ["H", "8f", 0.0951, 0.2472, 0.287], ["H", "8f", 0.105, 0.1388, 0.8108], ["H", "8f", 0.0857, 0.4788, 0.1612], ["H", "8f", 0.2098, 0.3364, 0.6281], ["H", "8f", 0.163, 0.4201, 0.8887], ["H", "8f", 0.2138, 0.4495, 0.2478], ["H", "8f", 0.165, 0.2242, 0.5891], ["Cu", "8f", 0.0532, 0.0698, 0.1275], ["C", "8f", 0.1058, 0.2595, 0.1562], ["C", "8f", 0.1116, 0.1986, 0.8904], ["C", "8f", 0.1272, 0.345, 0.1024], ["C", "8f", 0.1348, 0.2811, 0.8244], ["C", "8f", 0.1347, 0.424, 0.2205], ["C", "8f", 0.1428, 0.3548, 0.9337], ["C", "8f", 0.1482, 0.2892, 0.6414], ["Br", "8f", 0.1326, 0.0396, 0.4344]], "relaxed_in": "r²SCAN+rVV10", "starting_structure": "a measured one from the Crystallography Open Database"}, "ground_state": {"method": "r²SCAN+rVV10", "program": "dft", "energy_above_hull_meV_per_atom": 156, "band_gap_eV": 1.47, "magnetic_order": "none"}, "notes_on_the_results": {"notes": ["The valence bands are as high at the zone-boundary point k = (0, 1, 0), to within 0.01 eV.", "The gap with spin–orbit coupling is HSE06's, less the 0.01 eV that the coupling takes from the gap in r²SCAN on this structure.", "The remaining notes are on the crystal's structure and ground state.", "Its volume ends 9% smaller than in the measured structure from which it began. The calculation leaves out thermal and zero-point expansion."]}, "run_times": {"this_property": ["HSE06 single point with band energies (76 atoms, 12 k-points, bands at 3 k-points): 42 s on 32 vCPUs (AMD EPYC).", "r²SCAN single point, 2 runs (76 atoms): 10 s (12 k-points) and 23 s (60 k-points) on 16 vCPUs (AMD EPYC).", "r²SCAN single point with band energies, 2 runs (76 atoms, 12 k-points): 12 s (bands at 5 k-points) and 36 s (bands at 62 k-points) on 16 vCPUs (AMD EPYC).", "r²SCAN+SOC single point with band energies (76 atoms, 12 k-points, with a search for the band edges over many further k-points): 32 s on 16 vCPUs (Intel Xeon).", "Together these used 53 vCPU-minutes.", "Of these, the runs added for a study of the band edges with spin–orbit coupling (methods run: r²SCAN, r²SCAN+SOC) used 30 vCPU-minutes.", "A calculation may also rest on runs that weren't added for it."]}}